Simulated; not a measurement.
{"formula": "SrPd4As2", "space_group": "Cmmm", "property": "relaxed structure and formation energy", "method": {"name": "r²SCAN", "program": "dft", "known_error": "On compounds other than oxides and halides in our tests, it missed measured formation enthalpies by 0.06 eV per atom and volumes by 1.6% on average. Its competing phases and elements may have used any of our builds. Put on one zero, their energies agreed within 0.13 meV per atom in nine of ten, but about one magnetic run in fifty ended in another state."}, "notes": ["A learned potential took the relaxation's first steps, and DFT finished it. No distortion of lower symmetry was looked for, except any that an order of spins or orbitals brings, so the crystal may be unstable against one.", "The hull is built from a list of measured and predicted phases of these elements, in the same method. Most of those were relaxed by a learned potential and then loosely by DFT, which in a few left the potential's cell as it was.", "In our tests the cohesive energies of 22 transition metals missed by 0.4 eV per atom on average, and a compound carries its elements' errors in proportion.", "The states at the Fermi level are averaged over about 0.1 eV.", "A label such as Pd1 counts that element's sites, in the structure's order.", "The formation energy is relative to fcc Sr (ferromagnetic in r²SCAN, unlike the real metal; the moments lower that metal by about 8 meV per Sr atom), fcc Pd (ferromagnetic in r²SCAN, unlike the real metal; the moments lower that metal by about 10 meV per Pd atom) and black As (not its usual form)."], "structure": {"cell": {"a": 4.409, "b": 13.342, "c": 4.432}, "sites": [["Sr", "2a", 0, 0, 0], ["Pd", "4i", 0, 0.3177, 0], ["Pd", "4j", 0, 0.1839, 0.5], ["As", "4j", 0, 0.3977, 0.5]], "relaxed_in": "r²SCAN", "before_relaxation": {"source": "a calculated one from the Alexandria database", "space_group": "Cmmm", "cell": {"a": 4.458, "b": 13.385, "c": 4.488}, "sites": [["Sr", "2a", 0, 0, 0], ["Pd", "4i", 0, 0.3175, 0], ["Pd", "4j", 0, 0.1833, 0.5], ["As", "4j", 0, 0.3972, 0.5]]}}, "values": {"formation_energy_eV_per_atom": -0.671, "energy_above_hull_meV_per_atom": 32, "cohesive_energy_eV_per_atom": 4.09, "band_gap_eV": 0.0, "states_at_fermi_level_per_eV_per_atom": 0.4, "unenhanced_sommerfeld_coefficient_mJ_per_K2_per_mol_of_atoms": 0.94, "density_g_per_cm3": 8.45, "volume_Å3_per_atom": 18.62, "magnetic_order": "none", "dimensions_of_bonding": 3, "is_polar": false, "nearest_neighbours_Å": {"Pd–As": 2.46, "Sr–Pd": 3.28}, "neighbours": {"Sr": "8 Pd (4 at 3.28 and 4 at 3.31 Å) and 8 As at 3.41 Å", "Pd1": "2 As at 2.46 Å (129° apart), 8 Pd (4 at 2.85 and 4 at 3.13 Å) and 2 Sr at 3.28 Å", "Pd2": "3 As (2 at 2.46 and 1 at 2.85 Å, the nearest two 127° apart), 8 Pd (2 at 2.82, 2 at 2.85 and 4 at 3.13 Å) and 2 Sr at 3.31 Å", "As": "5 Pd (4 at 2.46 and 1 at 2.85 Å), 1 As at 2.73 Å and 4 Sr at 3.41 Å"}, "lowest_mixture_of_other_formulas": [{"formula": "SrPd3As2", "space_group": "C2/m", "share_of_atoms": 0.571, "formation_energy_eV_per_atom": -0.784, "structure_is_from": "Alexandria"}, {"formula": "SrPd3As", "space_group": "I4_1md", "share_of_atoms": 0.238, "formation_energy_eV_per_atom": -0.761, "structure_is_by_analogy": true}, {"formula": "Pd3As", "space_group": "I-4", "share_of_atoms": 0.191, "formation_energy_eV_per_atom": -0.368, "structure_is_from": "the Materials Project"}], "energy_above_that_mixture_meV_per_atom": 28}, "notes_on_the_results": {"notes": ["Through its 8 As, Sr shares faces with 4 Sr, edges with 4 Sr and 8 Pd, and corners with 24 Pd. Through its 2 As, Pd1 shares edges with 2 Sr, and corners with 4 Sr and 8 Pd (Pd–As–Pd 64 to 129°). Through its 3 As, Pd2 shares edges with 2 Sr and 2 Pd, and corners with 8 Sr and 8 Pd (Pd–As–Pd 64 to 127°).", "The crystal lies 32 meV per atom above another structure of this formula, one from Alexandria in space group P4_2/mnm. That structure has a formation energy of −0.703 eV per atom and 17.9 Å³ per atom, and is listed with 14 atoms in its primitive cell. On its own mesh of k-points, that structure's gap is zero in r²SCAN.", "No lower state came from starting with parallel spins."]}, "run_times": {"relaxation_and_ground_state": ["The learned potential PET-MAD, first guess at the structure, which DFT may not use (7 atoms): 14 s on 4 vCPUs (AMD EPYC).", "r²SCAN single point, 5 runs (7 atoms): from 12 s (240 k-points, light settings) to 32 s (672 k-points) on 4 vCPUs (Intel Xeon), summing to 1.7 min.", "r²SCAN relaxation (7 atoms, 288 k-points, 6 steps): 15 s on 16 vCPUs (Intel Xeon).", "r²SCAN single point with band energies (7 atoms, 324 k-points, bands at 286 k-points): 12 s on 16 vCPUs (Intel Xeon).", "Together these used 15 vCPU-minutes."]}}